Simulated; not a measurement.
{"property": "core-level binding energies and their shifts (XPS)", "surface": "α-cristobalite SiO₂(101) with 4.9 single silanols per nm²", "species": "AlCl (aluminium monochloride), adsorbed whole. Its Al is bonded to 1 O of the surface. It accepts 1 hydrogen bond.", "structure_from": "r²SCAN+rVV10 in our DFT code relaxed it, after a search with a learned potential. It's the lowest structure found in which the adsorbate stays whole, but the search also met a lower product of a reaction. In that functional it lies at -0.74 eV from the clean slab and the free adsorbate.", "series": ["Core levels after adsorption of AlCl on the metals, nitrides and oxides that meet in selective deposition, changing the surface"], "slab": "The slab was cut from the bulk crystal, with two sheets of tetrahedra. Its lowest layers are held at the bulk's places, and their cut bonds are capped with H. Its top was annealed with the learned potential PET-MAD-S 1.6, and r²SCAN+rVV10 then chose among several forms. Here its cell has 64 O, 32 Si, 16 H, Al and Cl in all, on 1.63 nm², which makes 0.61 of the added species per nm².", "definition": "A binding energy is the energy that takes one electron out of that atom's core shell, with the other electrons relaxed and the nuclei held, as in the main line of an X-ray photoelectron spectrum (XPS). It counts from the clean face's vacuum level, with the substrate's own lines held where they are on the clean face, as spectra are aligned in practice. A measured spectrum counts from the sample's Fermi level, and so lies several eV lower, so it's the distances between the lines here, the substrate's included, that compare with one. A shift is this line less the other, so that a positive one is a higher binding energy. Its initial-state part is the change in the depth of the shell's Kohn–Sham level without a hole, and its final-state part is the rest, which is negative where the hole is better screened. Satellites, multiplets and vibrations are left out.", "method": "Plane-wave PAW DFT in VASP 6.6.1, in r²SCAN, HSE06 and PBEsol, all on that one structure, with a cutoff of 450 eV, real-space projectors, Gaussian smearing of 0.05 eV, the Γ point, and the Coulomb kernel cut off across the vacuum. The PAW files are O, Si_GW, H, Al_GW and Cl_GW. Each energy is the difference of two self-consistent total energies, with and without the hole (ΔSCF). The hole is spherical and has no spin, and the rest of the core is frozen. The runs have no spin. The electron leaves the slab. Our own classical correction turns the thin slab, with a hole in every cell, into a thick solid with one hole. It treats the hole as a charge in a layered dielectric (after Komsa and Pasquarello, Phys. Rev. Lett. 110, 095505, 2013), whose permittivity is the slab's own answer to a field in r²SCAN. With a hole the bands' fillings are held, with few or no empty bands, so VASP's warnings of too few bands and of their order are expected. The energy is minimised until a step gains under 3 meV, or for at most 16 steps (twice, if those still gain over 30), in PBEsol from the ground state's orbitals, and then in each other functional from the last one's. That aims at the state which grows out of the ground state, though where the hole pulls an empty level down, electrons can drift into it. Charges are Bader's, from critic2, and count the hole's own. They're only a rough guide to a shift, since a hole makes its atom's basin swell, and the border between two atoms of one element moves easily. So a species' gain of Bader electrons overstates what the hole draws from the slab, most of all where its atom is bonded to the surface. A bond here is a distance within about 0.4 Å of the sum of two covalent radii.", "scale": "The calculation gives only differences, so each functional is made to match one measured line of each element, which no shift depends on: Al 2p3/2 at 72.7 eV from the Fermi level in aluminium (as given by Preobrajenski et al., 2021), with HSE06 made to match r²SCAN on AlCl3 gas instead; Cl 2p3/2 at 207.39 eV in HCl gas (as given by Beach, 1985); O 1s at 539.9 eV in H2O gas (as given by Ozaki et al., 2016); Si 2p3/2 at 107.1 eV in SiH4 gas (our estimate from the 107.3 eV that Ozaki et al., 2016 give for Si 2p, which we take for the doublet's centre). ", "known_errors": "Our lab check was on OH, water and small molecules on oxides, half of them on TiO₂. r²SCAN missed 14 measured shifts between two lines of one element in one sample by 0.30 eV on average, or 11% of their mean size (HSE06 by 0.31 eV and PBEsol by 0.29 eV), and by 1.1 at most, and had the right sign in 14 of the 14 of 0.2 eV or more. It missed 4 distances between lines of unlike elements by 0.34 eV on average, or 0.16% (HSE06 by 0.26 eV and PBEsol by 0.53 eV), and by 0.5 at most. That met our own marks. It had no case like this one, with such a species on this sort of substrate, so these values' errors may be larger. The scale of Al is set in a metallic crystal, and carries over to other materials less well. On such scales r²SCAN's binding energies of gases were off from measurements by -0.1 to +0.1 eV for Sn, -1.2 to -0.3 eV for Ti, -1.1 to -0.3 eV for Cr, +0.3 to +0.4 eV for Fe and +0.2 to +0.9 eV for Co (at most 0.3%), and no other element was tested. A distance between such a line and another element's has that error too, and shifts between like compounds should be surer. On the molecules by which we chose the PAW files, r²SCAN's shifts differed on average from those of all-electron PySCF, whose whole core relaxes, by 0.15 eV for Al (6%; 6 molecules; 0.09 eV in the final-state part alone), 0.09 eV for Cl (3%; 7 molecules; 0.03 eV in the final-state part alone), 0.03 eV for O (2%; 8 molecules; 0.05 eV in the final-state part alone) and 0.18 eV for Si (7%; 6 molecules; 0.11 eV in the final-state part alone). In tests on a few insulators and semiconductors, a line moved by 0.03 eV on average and 0.16 at most with the holes twice as far apart, at the same coverage (21 holes, in PBEsol); by 0.03 eV on average and 0.10 at most with a thicker slab (9 holes, in PBEsol); by 0.01 eV on average and 0.08 at most with a finer k-mesh (15 holes, in PBEsol); by 0.03 eV on average and 0.13 at most with a cutoff of 600 eV and exact projectors (9 holes, in r²SCAN). Between our thin slabs of one compound, the distance of the substrate's own lines from each other varies by up to about 0.4 eV (0.7 in SrTiO₃). No shift of a surface species from a free molecule was checked against measurements, and such a one also has the error of the face's vacuum level. The lines are for this coverage, and include the field of the species in the other cells. In three PBEsol tests outside metals, a quarter of the coverage moved a line by 0.14 to 0.37 eV, or 14 to 27% of the species' change to the vacuum level. A line also depends on its structure: bonds 0.02 Å shorter moved one molecule's Hf 4f by 0.22 eV.", "substrate": {"about": "Its own lines are of a hole on one atom near the clean slab's middle, which is only 4 Å under its outermost atoms, moved by their initial-state shifts to the mean of that element's atoms there.", "binding_energy_eV": {"Si 2p3/2": {"r²SCAN": 108.64, "HSE06": 108.69, "PBEsol": 108.4}, "O 1s": {"r²SCAN": 537.97, "HSE06": 537.95, "PBEsol": 537.94}}, "electronic_permittivity_in_the_slab's_middle_in_r²SCAN": 2.2, "change_of_the_vacuum_level_from_the_clean_face's_in_r²SCAN_eV": 0.36}, "lines": [{"line": "Al 2p3/2", "atom": "Al1", "which_is": "Al in AlCl, bonded to Cl, and to O of the surface", "atoms_like_it_with_itself": 1, "bond_lengths_ang": {"Cl": [2.22], "surface O": [2.09]}, "height_over_the_clean_face's_outermost_heavy_atom_ang": 1.3, "binding_energy_eV": {"r²SCAN": 79.97, "HSE06": 80.04, "PBEsol": 79.97}, "shifts": [{"from": "free AlCl's Al bonded to Cl", "eV": {"r²SCAN": -1.94, "HSE06": -1.93, "PBEsol": -1.98}, "initial-state_part_in_r²SCAN_eV": -0.65, "final-state_part_in_r²SCAN_eV": -1.29}], "in_r²SCAN": {"bader_charge_without_and_with_the_hole_e": [0.99, 1.43], "species'_gain_of_bader_electrons_with_the_hole": 0.3, "correction_for_the_hole's_images_already_included_eV": 2.18}}, {"line": "Cl 2p3/2", "atom": "Cl2", "which_is": "Cl in AlCl, bonded to Al", "atoms_like_it_with_itself": 1, "bond_lengths_ang": {"Al": [2.22]}, "hydrogen_bonds": ["accepted from O, 2.37 Å from the H"], "height_over_the_clean_face's_outermost_heavy_atom_ang": 2.2, "binding_energy_eV": {"r²SCAN": 204.12, "HSE06": 204.06, "PBEsol": 204.15}, "shifts": [{"from": "free AlCl's Cl bonded to Al", "eV": {"r²SCAN": -1.33, "HSE06": -1.3, "PBEsol": -1.32}, "initial-state_part_in_r²SCAN_eV": -0.49, "final-state_part_in_r²SCAN_eV": -0.84}], "in_r²SCAN": {"bader_charge_without_and_with_the_hole_e": [-0.83, -0.03], "species'_gain_of_bader_electrons_with_the_hole": 0.15, "correction_for_the_hole's_images_already_included_eV": 2.24}}, {"line": "O 1s", "atom": "O3", "which_is": "surface O bonded to H and Si, and to Al of the species", "atoms_like_it_with_itself": 1, "bond_lengths_ang": {"H": [0.97], "Si": [1.67], "species Al": [2.09]}, "height_over_the_clean_face's_outermost_heavy_atom_ang": 0.1, "binding_energy_eV": {"r²SCAN": 539.35, "HSE06": 539.3, "PBEsol": 539.25}, "shifts": [{"from": "the substrate's own line", "eV": {"r²SCAN": 1.37, "HSE06": 1.35, "PBEsol": 1.31}, "initial-state_part_in_r²SCAN_eV": 1.28, "final-state_part_in_r²SCAN_eV": 0.09}], "in_r²SCAN": {"bader_charge_without_and_with_the_hole_e": [-1.57, null], "correction_for_the_hole's_images_already_included_eV": 2.07}}], "agreement_of_the_functionals": {"shifts_whose_sign_they_agree_on": 3, "shifts_whose_sign_they_disagree_on": 0, "their_mean_span": "0.05 eV, or 3% of the shifts' mean size"}, "clean_face's_top_atoms'_binding_energies_in_r²SCAN_eV": ["O bonded to H and Si, 0.3 Å deep: 538.52", "O bonded to 2 Si, 1.3 Å deep: 538.13", "O bonded to 2 Si, 1.9 Å deep: 538.04", "O bonded to 2 Si, 2.9 Å deep: 537.98"], "structure": {"about": "In Å, with z along the outward normal. The atoms with lines are numbered, and the rest of the species and the slab's nearest atoms follow.", "cell_ang": [[12.857, 0.0, 0.0], [-2.052, 12.692, 0.0], [0.0, 0.0, 21.0]], "atoms": ["Al1 0.00 0.00 0.00", "Cl2 -0.16 -2.03 0.89", "O3 1.48 -0.78 -1.26", "H 1.60 -1.73 -1.12", "Si 1.85 -0.13 -2.75", "H -1.77 -1.88 -0.85", "O 0.56 0.75 -3.12", "H -1.59 1.89 -0.74", "O 2.03 -1.34 -3.80", "O 3.15 0.80 -2.63", "O -1.85 -1.25 -1.58", "O 1.91 -4.25 -1.66", "O -2.27 2.42 -1.22"]}, "run_times": ["the ground state of a slab in VASP, in PBEsol and then r²SCAN and then HSE06, with its answer to a field (114 atoms): 925 s on 16 vCPUs (AMD EPYC).", "a core hole of a slab in VASP, in PBEsol and then r²SCAN and then HSE06, 3 runs (114 atoms): 647 to 938 s each on 16 vCPUs (AMD EPYC, Intel Xeon)."]}